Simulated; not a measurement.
{"formula": "Zr4MnN2", "space_group": "Cmcm", "property": "relaxed structure and formation energy", "method": {"name": "r²SCAN", "program": "dft", "known_error": "On magnetic metals in our tests, it missed measured formation enthalpies by 0.08 eV per atom and volumes by 2% on average. Its competing phases and elements may have used any of our builds. Put on one zero, their energies agreed within 0.13 meV per atom in nine of ten, but about one magnetic run in fifty ended in another state."}, "notes": ["A learned potential took the relaxation's first steps, and DFT finished it. No distortion of lower symmetry was looked for, except any that an order of spins or orbitals brings, so the crystal may be unstable against one.", "The hull is built from a list of measured and predicted phases of these elements, in the same method. Most of those were relaxed by a learned potential and then loosely by DFT, which in a few left the potential's cell as it was.", "In our tests the cohesive energies of 22 transition metals missed by 0.4 eV per atom on average, and a compound carries its elements' errors in proportion.", "The states at the Fermi level are averaged over about 0.1 eV.", "A label such as Zr1 counts that element's sites, in the structure's order.", "Our list of phases has no other structure of this formula, so none was compared.", "r²SCAN can give a metal moments that are too large, or that the real one lacks, and can choose the wrong order."], "values": {"formation_energy_eV_per_atom": -1.142, "energy_above_hull_meV_per_atom": 61, "cohesive_energy_eV_per_atom": 6.22, "band_gap_eV": 0.0, "states_at_fermi_level_per_eV_per_atom": 0.43, "unenhanced_sommerfeld_coefficient_mJ_per_K2_per_mol_of_atoms": 1.02, "density_g_per_cm3": 6.85, "volume_Å3_per_atom": 15.5, "magnetic_order": "antiferromagnetic", "kind_of_order_is_decided_in_this_method": true, "net_moment_μB_per_formula_unit": 0.0, "dimensions_of_bonding": 3, "is_polar": false, "nearest_neighbours_Å": {"Zr–N": 2.26, "Zr–Mn": 2.63}, "neighbours": {"Zr1": "4 N at 2.34 Å, 2 Mn at 3.16 Å and 12 Zr at 3.23 to 3.46 Å", "Zr2": "2 N at 2.34 Å (147° apart), 2 Mn at 2.63 Å and 10 Zr (4 at 3.16, 2 at 3.32 and 4 at 3.46 Å)", "Zr3": "3 N (1 at 2.26 and 2 at 2.29 Å), 2 Mn at 2.74 Å and 10 Zr at 3.06 to 3.36 Å", "Mn": "8 Zr (2 at 2.63, 4 at 2.74 and 2 at 3.16 Å)", "N": "6 Zr (1 at 2.26, 2 at 2.29 and 3 at 2.34 Å) [NZr₆ octahedron, angles 85 to 96°]"}, "shortest_distances_of_other_pairs_Å": {"Mn–Mn": 3.32}, "lowest_mixture_of_other_formulas": [{"formula": "Zr2N", "space_group": "P4_2/mnm", "share_of_atoms": 0.643, "formation_energy_eV_per_atom": -1.38, "structure_is_from": "the Materials Project"}, {"formula": "ZrMn2", "space_group": "P6_3/mmc", "share_of_atoms": 0.214, "formation_energy_eV_per_atom": -0.171, "structure_is_from": "the Materials Project"}, {"formula": "ZrN", "space_group": "P6_3/mmc", "share_of_atoms": 0.143, "formation_energy_eV_per_atom": -1.953, "structure_is_from": "our own calculations"}], "energy_above_that_mixture_meV_per_atom": 61}, "structure": {"cell": {"a": 3.319, "b": 11.178, "c": 11.697}, "sites": [["Zr", "4a", 0, 0, 0], ["Zr", "4c", 0, 0.4253, 0.25], ["Zr", "8f", 0, 0.2652, 0.6091], ["Mn", "4c", 0, 0.1078, 0.25], ["N", "8f", 0, 0.3659, 0.0586]], "relaxed_in": "r²SCAN", "before_relaxation": {"source": "a calculated one from the Alexandria database", "space_group": "Cmcm", "cell": {"a": 3.304, "b": 11.092, "c": 11.695}, "sites": [["Zr", "4a", 0, 0, 0], ["Zr", "4c", 0, 0.4335, 0.25], ["Zr", "8f", 0, 0.2704, 0.6114], ["Mn", "4c", 0, 0.1089, 0.25], ["N", "8f", 0, 0.3671, 0.0585]]}}, "notes_on_the_results": {"notes": ["Through its 4 N, Zr1 shares edges with 4 Zr, and corners with 12 Zr (Zr–N–Zr 94 to 178°). Through its 2 N, Zr2 shares corners with 10 Zr (Zr–N–Zr 86 to 167°). Through its 3 N, Zr3 shares edges with 3 Zr, and corners with 9 Zr (Zr–N–Zr 86 to 178°). That count leaves out Mn.", "The formation energy is relative to ω-Zr (lower in r²SCAN than its usual form), antiferromagnetic δ-Mn (lower in r²SCAN than its usual form) and N₂ molecules.", "The ZrN in the mixture lies 16 meV per atom below a measured form, which is in space group Fm-3m (COD 1538058)."]}, "run_times": {"relaxation_and_ground_state": ["The learned potential PET-OMat, first guess at the structure, which DFT may not use (14 atoms): 6 s on 4 vCPUs (AMD EPYC).", "r²SCAN single point (14 atoms, 48 k-points, spin-polarised): 18 s on 4 vCPUs (AMD EPYC).", "r²SCAN single point, 13 runs (spin-polarised): from 11 s (14 atoms, 192 k-points, light settings) to 61 s (56 atoms, 48 k-points, light settings) on 16 vCPUs (AMD EPYC), summing to 6.7 min.", "r²SCAN relaxation, 4 runs (14 atoms, spin-polarised): from 33 s (192 k-points, 5 steps) to 51 s (450 k-points, 5 steps) on 16 vCPUs (AMD EPYC), summing to 2.8 min.", "r²SCAN single point with band energies (14 atoms, 450 k-points, bands at 206 k-points, spin-polarised): 61 s on 16 vCPUs (AMD EPYC).", "Together these used 2.8 vCPU-hours."]}}